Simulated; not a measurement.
{"material": "amorphous SiO₂/largely crystalline HfO₂ with an oxide layer of 50% Sc and 50% Zr", "family": "dipole layers between amorphous silica and largely crystalline hafnia", "design": {"dopant": "Sc", "codopant": "Zr", "share": 50}, "added_cations_1e14_per_cm2": {"Sc": 3.63, "Zr": 3.63}, "method": "Learned potentials made this structure. NEP89 quenched the two films, and PET-MAD relaxed them, and then, with every mass set to 25 u, melted the middle of the stack at 5000 K, held it at 3200 K for 4.5 ps, cooled it to 1400 K in 9 ps and then to 100 K, and relaxed it. r²SCAN at 500 eV (PAW, Γ point, dipole correction) then relaxed it for up to 12 steps, towards 0.12 eV/Å. Atoms tagged 0 stayed where the potentials put them, and those tagged 2 moved as one body. The undoped stacks' and crystalline oxides' values were calculated beforehand in the DFT code, with the same PAW files. A threshold shift is the vacuum step of a blank, which is the same stack with a layer of HfO₂, less this stack's.", "check_against_measurements": "This method missed its check: for six elements, differences between mean shifts were 0.32 V off, where 0.25 was allowed and predicting no change gives 0.44. That supports a large change's direction, and not its size. The other quantities are unchecked. Measured with Sc alone, in other stacks: −0.05 V for a whole film of its oxide, with fixed charge taken out (Adachi et al., ECS Transactions 11(4), 157, 2007). No measured shift was compared for Zr.", "limits": "There is no silicon channel, gate metal or fixed charge, and the layer was put at the interface by hand. The potentials have no explicit long-range electrostatics. PET-MAD's energies favour large dipoles more than r²SCAN's do, so it probably exaggerates differences between layers. The slab's free faces can set its gap. The melt's height is fixed by an assumed volume for each oxide, which the added thickness mostly repeats.", "note": "This is one small glass. Its step scatters from glass to glass by 0.6 to 1.2 V, depending on the layer, so only the mean of many is a prediction. A state's shares are as the DFT code divides it among the atoms, and another division would give other shares.", "zero_of_the_shifts": "The blank only adds HfO₂ to HfO₂, which should shift nothing, yet its vacuum step lies 0.26 ± 0.05 V from that of the stack with no layer, for an unknown cause. So the zero of these shifts is unsure by about that much, and those from the blank were mostly more negative than the measured ones. This layer's mean shift is negative from the blank and positive from the stack with no layer, so the calculation doesn't show which way it moves a threshold.", "threshold_shift_of_all_cells_V": {"mean": -0.01, "standard_error": 0.059, "cells": 127, "mean_from_the_stack_with_no_layer": 0.251}, "r2SCAN": {"vacuum_step_hafnia_less_silica_eV": -1.285, "slab_gap_eV": 4.047, "highest_filled_state_shares": {"O": 0.95, "Si": 0.0, "Hf": 0.05, "Zr": 0.0, "Sc": 0.0}, "lowest_empty_state_shares": {"O": 0.28, "Si": 0.01, "Hf": 0.06, "Zr": 0.09, "Sc": 0.56}, "threshold_shift_V": -0.333, "largest_force_left_eV_per_angstrom": 0.063, "dopants": {"Sc": {"effective_coordination_number": 4.75, "oxygen_bond_angstrom": 2.102, "share_of_its_oxygens_on_Si": 0.42, "share_of_its_oxygens_on_Hf": 0.53}, "Zr": {"effective_coordination_number": 5.11, "oxygen_bond_angstrom": 2.075, "share_of_its_oxygens_on_Si": 0.43, "share_of_its_oxygens_on_Hf": 0.62}}, "Si_O_Si_bridges": 42, "oxygens_on_one_Si": 12, "O_O_bonds": 0}, "structure_from_the_learned_potentials": {"cell_angstrom": [10.5, 10.5, 29.0], "elements": "O O O O O O Si Si O Si Si O Si Si O O O Si O O O O O Si O Si O O O O O O Si O O Si Si Si O Si O O O O Si O O O Si O O Si Si Si O Si O O O Si O Si O O O Si O O O Si O O O Hf O Hf O O Hf O O O O O Hf Hf O O O O O O Hf O Hf O O O O Hf O O O O O O Hf Hf Hf Hf O O Hf O O O Hf Hf O O O Hf O O O Hf Hf Hf O Hf O O O Hf Hf O O Hf O O O O O Hf O O Zr Sc O O Zr O O O O Zr O Zr O Sc O O Sc O O Sc", "tags": "0100101101011100000011111000011001011101100101010000111000100011111111112112211222121222121121121111222111121211222221222121222221211211121121111111111111111111111111", "positions_angstrom": [[6.141, 8.973, 7.375], [1.534, 4.121, 13.434], [9.391, 1.949, 9.135], [10.166, 5.298, 6.329], [1.143, 7.727, 9.833], [6.963, 2.756, 8.488], [8.346, 3.219, 9.263], [1.744, 9.296, 12.454], [1.742, 6.793, 5.557], [4.378, 8.898, 10.608], [8.683, 5.002, 6.935], [9.019, 0.134, 11.251], [8.024, 2.734, 12.24], [5.381, 1.022, 11.759], [5.403, 3.307, 6.53], [3.148, 7.397, 7.734], [1.824, 9.548, 8.058], [3.17, 6.574, 6.329], [3.683, 3.306, 8.508], [4.172, 9.455, 9.125], [7.04, 7.914, 12.116], [9.526, 2.122, 12.707], [9.264, 7.304, 10.635], [3.898, 3.382, 10.202], [4.773, 7.309, 10.421], [0.199, 6.823, 6.08], [8.494, 9.266, 6.651], [4.538, 7.1, 5.601], [6.724, 8.22, 5.08], [4.471, 1.962, 10.771], [3.063, 6.099, 12.801], [7.877, 6.436, 6.714], [0.592, 8.653, 8.645], [2.579, 3.85, 11.041], [10.077, 9.801, 9.129], [9.038, 0.39, 9.626], [0.312, 7.141, 11.077], [6.476, 8.109, 13.619], [7.638, 0.006, 8.889], [7.958, 6.771, 11.42], [4.83, 0.938, 13.275], [3.407, 5.007, 6.581], [8.854, 4.558, 8.509], [0.801, 5.659, 11.43], [5.357, 8.448, 6.018], [8.595, 5.891, 12.616], [4.016, 9.436, 6.36], [4.472, 3.21, 16.819], [8.147, 7.855, 5.869], [7.968, 3.675, 6.25], [6.979, 1.038, 6.542], [7.304, 10.127, 7.363], [1.279, 4.641, 14.935], [5.476, 5.895, 9.95], [9.585, 0.125, 14.171], [4.506, 4.257, 7.496], [0.11, 7.644, 7.481], [5.345, 5.358, 8.41], [6.329, 8.662, 16.54], [3.329, 9.028, 7.809], [9.567, 7.525, 5.101], [6.842, 2.643, 6.878], [8.199, 3.542, 10.848], [0.953, 0.212, 12.271], [6.885, 1.639, 11.905], [9.877, 0.503, 12.591], [4.927, 4.564, 10.698], [3.012, 9.079, 11.49], [7.036, 6.056, 10.313], [2.104, 4.973, 12.142], [0.61, 8.142, 12.316], [5.44, 9.977, 11.22], [10.299, 3.571, 23.918], [3.292, 8.859, 18.468], [10.086, 7.358, 18.953], [10.297, 10.261, 22.393], [5.048, 9.143, 22.105], [4.998, 8.156, 19.472], [5.001, 6.182, 19.757], [5.047, 6.421, 21.906], [5.048, 3.891, 22.096], [6.795, 3.572, 23.916], [3.416, 2.187, 19.043], [8.547, 9.146, 22.1], [4.982, 1.214, 19.727], [6.797, 5.01, 22.386], [10.3, 6.377, 23.858], [10.295, 1.128, 23.87], [6.551, 2.161, 18.798], [1.546, 9.141, 22.101], [8.572, 7.031, 15.927], [3.273, 5.253, 20.314], [1.546, 7.669, 23.49], [3.313, 10.435, 20.286], [2.751, 2.021, 16.986], [8.548, 3.896, 22.104], [4.913, 8.528, 13.865], [7.247, 7.276, 18.527], [10.436, 8.804, 16.302], [6.565, 9.183, 18.496], [5.055, 1.17, 21.909], [8.547, 6.424, 21.903], [3.294, 8.817, 23.92], [6.793, 10.423, 20.242], [3.26, 6.688, 18.339], [1.874, 8.284, 19.654], [6.508, 2.878, 16.904], [1.547, 2.422, 23.495], [6.482, 6.534, 16.597], [5.047, 7.67, 23.493], [10.33, 5.15, 20.285], [8.865, 5.273, 17.913], [10.299, 5.008, 22.387], [3.298, 6.375, 23.862], [1.552, 6.418, 21.904], [10.296, 8.819, 23.917], [3.297, 10.256, 22.392], [8.609, 6.169, 19.696], [6.796, 6.378, 23.861], [6.798, 8.82, 23.919], [8.548, 1.176, 21.909], [1.626, 0.995, 19.706], [1.549, 3.889, 22.1], [6.473, 1.28, 15.785], [3.298, 3.569, 23.917], [3.298, 5.007, 22.387], [8.546, 7.674, 23.488], [5.049, 2.424, 23.491], [3.3, 1.127, 23.861], [8.516, 0.966, 19.623], [1.543, 1.169, 21.912], [8.256, 10.207, 17.952], [2.178, 3.753, 15.977], [6.798, 10.262, 22.394], [10.04, 3.662, 18.062], [10.306, 0.185, 20.163], [2.033, 0.047, 17.912], [8.548, 2.423, 23.495], [4.915, 10.383, 18.214], [9.152, 2.779, 19.523], [6.802, 1.129, 23.869], [5.4, 5.347, 17.938], [6.787, 5.308, 20.304], [1.514, 6.36, 19.699], [4.506, 6.31, 15.747], [8.842, 2.587, 16.735], [8.289, 5.284, 14.453], [3.284, 7.297, 14.411], [10.168, 4.408, 15.202], [7.023, 4.637, 15.958], [1.554, 9.877, 15.842], [1.1, 5.295, 17.9], [0.967, 1.404, 15.765], [1.104, 2.41, 18.338], [7.744, 3.517, 13.617], [3.457, 5.215, 16.984], [2.207, 9.133, 14.002], [5.232, 10.477, 14.932], [7.217, 9.401, 14.276], [9.764, 2.091, 15.051], [3.522, 0.618, 15.763], [2.926, 8.539, 16.462], [8.472, 9.224, 15.886], [6.688, 6.683, 14.383], [1.74, 6.142, 15.361], [10.289, 6.812, 17.085]]}, "structure_after_r2SCAN": {"cell_angstrom": [10.5, 10.5, 29.0], "elements": "O O O O O O Si Si O Si Si O Si Si O O O Si O O O O O Si O Si O O O O O O Si O O Si Si Si O Si O O O O Si O O O Si O O Si Si Si O Si O O O Si O Si O O O Si O O O Si O O O Hf O Hf O O Hf O O O O O Hf Hf O O O O O O Hf O Hf O O O O Hf O O O O O O Hf Hf Hf Hf O O Hf O O O Hf Hf O O O Hf O O O Hf Hf Hf O Hf O O O Hf Hf O O Hf O O O O O Hf O O Zr Sc O O Zr O O O O Zr O Zr O Sc O O Sc O O Sc", "tags": "0100101101011100000011111000011001011101100101010000111000100011111111112112211222121222121121121111222111121211222221222121222221211211121121111111111111111111111111", "positions_angstrom": [[6.141, 8.973, 7.375], [1.29, 4.008, 13.297], [9.391, 1.949, 9.135], [10.166, 5.298, 6.329], [1.099, 7.681, 9.808], [6.963, 2.756, 8.488], [8.343, 3.213, 9.257], [1.612, 9.207, 12.373], [1.742, 6.793, 5.557], [4.295, 8.849, 10.602], [8.683, 5.002, 6.935], [8.917, 0.085, 11.211], [7.902, 2.638, 12.198], [5.263, 0.948, 11.761], [5.403, 3.307, 6.53], [3.148, 7.397, 7.734], [1.824, 9.548, 8.058], [3.17, 6.574, 6.329], [3.683, 3.306, 8.508], [4.172, 9.455, 9.125], [6.953, 7.864, 12.054], [9.384, 2.021, 12.717], [9.161, 7.254, 10.556], [3.827, 3.322, 10.191], [4.681, 7.259, 10.421], [0.199, 6.823, 6.08], [8.494, 9.266, 6.651], [4.538, 7.1, 5.601], [6.724, 8.22, 5.08], [4.379, 1.898, 10.76], [2.86, 5.983, 12.694], [7.877, 6.436, 6.714], [0.592, 8.653, 8.645], [2.459, 3.744, 10.964], [10.077, 9.801, 9.129], [9.032, 0.388, 9.61], [0.206, 7.054, 10.988], [6.29, 8.005, 13.523], [7.638, 0.006, 8.889], [7.882, 6.719, 11.384], [4.68, 0.851, 13.261], [3.407, 5.007, 6.581], [8.854, 4.558, 8.509], [0.649, 5.548, 11.272], [5.357, 8.448, 6.018], [8.514, 5.84, 12.582], [4.016, 9.436, 6.36], [4.193, 3.034, 16.727], [8.147, 7.855, 5.869], [7.968, 3.675, 6.25], [6.979, 1.038, 6.542], [7.304, 10.127, 7.363], [1.029, 4.489, 14.807], [5.392, 5.848, 9.965], [9.421, -0.033, 14.106], [4.506, 4.257, 7.496], [0.11, 7.644, 7.481], [5.345, 5.358, 8.41], [5.998, 8.476, 16.402], [3.329, 9.028, 7.809], [9.567, 7.525, 5.101], [6.842, 2.643, 6.878], [8.141, 3.478, 10.84], [0.821, 0.124, 12.223], [6.772, 1.549, 11.856], [9.75, 0.409, 12.566], [4.817, 4.524, 10.698], [2.886, 9.037, 11.413], [6.95, 5.959, 10.326], [1.916, 4.853, 12.034], [0.499, 8.028, 12.249], [5.349, 9.903, 11.246], [9.972, 3.305, 23.75], [3.003, 8.642, 18.331], [9.79, 7.13, 18.828], [9.97, 9.995, 22.225], [4.721, 8.877, 21.938], [4.704, 7.933, 19.324], [4.686, 5.959, 19.608], [4.72, 6.155, 21.738], [4.721, 3.625, 21.928], [6.468, 3.306, 23.748], [3.1, 1.953, 18.915], [8.22, 8.88, 21.932], [4.672, 0.997, 19.58], [6.47, 4.744, 22.218], [9.973, 6.111, 23.69], [9.968, 0.862, 23.702], [6.238, 1.955, 18.683], [1.219, 8.875, 21.933], [8.297, 6.877, 15.852], [2.963, 5.0, 20.144], [1.22, 7.403, 23.322], [3.005, 10.191, 20.123], [2.463, 1.857, 16.869], [8.221, 3.63, 21.936], [4.717, 8.4, 13.733], [6.953, 7.091, 18.397], [10.202, 8.591, 16.186], [6.248, 8.979, 18.346], [4.728, 0.904, 21.741], [8.22, 6.158, 21.736], [2.967, 8.551, 23.752], [6.475, 10.184, 20.084], [2.97, 6.476, 18.197], [1.562, 8.06, 19.49], [6.26, 2.744, 16.814], [1.22, 2.156, 23.327], [6.2, 6.353, 16.466], [4.72, 7.404, 23.325], [10.007, 4.859, 20.076], [8.538, 5.065, 17.776], [9.972, 4.742, 22.219], [2.971, 6.109, 23.694], [1.225, 6.152, 21.736], [9.969, 8.553, 23.749], [2.97, 9.99, 22.224], [8.279, 5.97, 19.537], [6.47, 6.112, 23.693], [6.471, 8.554, 23.751], [8.221, 0.91, 21.741], [1.301, 0.734, 19.544], [1.222, 3.623, 21.932], [6.208, 1.126, 15.746], [2.972, 3.303, 23.749], [2.971, 4.741, 22.219], [8.22, 7.408, 23.32], [4.722, 2.158, 23.323], [2.973, 0.861, 23.693], [8.208, 0.734, 19.493], [1.216, 0.903, 21.744], [7.96, 9.983, 17.799], [1.93, 3.579, 15.823], [6.471, 9.996, 22.226], [9.771, 3.51, 18.101], [9.983, -0.078, 20.013], [1.73, -0.182, 17.769], [8.221, 2.157, 23.327], [4.606, 10.172, 18.057], [8.829, 2.538, 19.468], [6.475, 0.863, 23.701], [5.131, 5.15, 17.791], [6.465, 5.073, 20.142], [1.22, 6.139, 19.546], [4.266, 6.118, 15.596], [8.568, 2.454, 16.699], [8.072, 5.174, 14.373], [3.073, 7.163, 14.311], [9.93, 4.255, 15.105], [6.74, 4.483, 15.806], [1.296, 9.713, 15.726], [0.813, 5.088, 17.766], [0.697, 1.235, 15.696], [0.788, 2.183, 18.227], [7.557, 3.41, 13.556], [3.207, 5.021, 16.822], [2.059, 9.019, 13.914], [4.976, 10.31, 14.902], [7.004, 9.284, 14.231], [9.499, 1.961, 15.026], [3.238, 0.464, 15.662], [2.69, 8.359, 16.315], [8.243, 9.042, 15.826], [6.469, 6.554, 14.25], [1.503, 5.983, 15.244], [10.022, 6.611, 16.953]]}, "run_times": ["melt and quench of 2 cells with the learned potential PET-MAD, 64 runs (166 atoms): 2,042 to 5,586 s each on 4 vCPUs (AMD EPYC, Intel Xeon).", "r²SCAN relaxation, 128 runs (166 atoms): 121 to 901 s each on 16 vCPUs (AMD EPYC, Intel Xeon).", "HSE06 single point, 4 runs (166 atoms): 577 to 1,641 s each on 16 vCPUs (AMD EPYC, Intel Xeon)."]}